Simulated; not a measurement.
{"title": "AsH₃(g) → AsH₂* + H*, at the two atoms of one dimer (bare Si and bare C) on Si(001)-2×1", "sort": "dissociative adsorption", "process": "epitaxy on Si from the vapour, or its doping, pretreatment or contamination", "equation": "AsH₃(g) → AsH₂* + H*", "surface": "Si(001)-2×1: rows of dimers, eight to a cell. It is clean. The site is the two atoms of one dimer (Si and C), which are bare. In the equation, * marks a group on the surface.", "molecules": ["arsine"], "series": [{"series": "dissociative adsorption, as the site's atoms change (reaction: AsH₃(g) → AsH₂* + H*; crystal: Si; face: (001)-2×1; cover of the other sites: none; site: the two atoms of one dimer)", "what_changes": "the site's atoms", "here": "at the two atoms of one dimer (bare Si and bare C)"}, {"series": "dissociative adsorption, as the reaction changes (crystal: Si; face: (001)-2×1; cover of the other sites: none; at the two atoms of one dimer (bare Si and bare C))", "what_changes": "the reaction", "here": "AsH₃(g) → AsH₂* + H*"}], "method": {"slab": "The slab has 7 atomic layers, and was built at the bulk's r²SCAN+rVV10 lattice constants. Its lowest two layers are held, as is the underside's ending of H. The top's reconstruction and cover were chosen, and weren't tested against others. For this record DFT relaxed all but the 64 held atoms of the slab's 144 (Si₁₁₁CH₃₂), in a periodic cell of 15.37 by 15.37 Å at 90° (2.36 nm²) that is 25 Å high.", "dft": "Plane-wave PAW DFT in our DFT code, with a cutoff of 510 eV (around which the plane waves fade out), the single k-point (0.25, 0.25), Gaussian smearing of 0.02 eV and a dipole correction. Each gas is one molecule in a box, at the same cutoff. Structures were converged on r²SCAN+rVV10's own forces, to 0.03 eV/Å unless a doubt says otherwise, by our optimiser, in which a learned potential only chooses the next point. Each energy is then a single point with a search for lower electronic states, magnetic ones included. The values in HSE06-D3(BJ), rev-vdW-DF2 and RPBE are such single points on r²SCAN+rVV10's structures, and not those methods' own minima or saddles. RPBE has no dispersion term, so can put a state that dispersion binds, as it does a large adsorbed molecule, far too high.", "search": "Paths were searched with the potential PET-MAD (PET-MAD-S 1.6, learned from r²SCAN without spin), with D3(BJ) added. From 2 choices of reacting atoms it relaxed 298 poses with the bonds half made, tried to climb from 22 of them to saddles, and drove the bonds from 30 other starts, and found 38 paths, repeats included. The choices were of these sorts: AsH₂ goes to the Si atom and H to the C atom; AsH₂ goes to the C atom and H to the Si atom. Some of those tries were on this slab with its other bare atoms of group IV capped by H, since the potential can let them catch the fragments. A saddle from there was only a first guess on the bare slab. 3 of the lowest paths were then tried in DFT. The record gives one that runs downhill from the gas if there is one, and otherwise the lowest, preferring those without side reactions. Each saddle has a negative curvature in DFT, and was followed down on both sides. A lower path, or another reaction altogether, may exist. Any barrier between the gas and the path's start wasn't searched for in DFT.", "zero_point_terms": "They are harmonic, from the vibrations of 10 atoms at and around the reacting bonds, with all the others held. Each is for r²SCAN+rVV10's own states, and needn't suit a method whose value is between others.", "warnings": "The optimiser's points go through the program's interface for dynamics, which can warn of a trajectory's energy whenever the search jumps to an unrelated structure. A real change of electronic state at a given structure shows against its single point, and is then listed as a doubt."}, "known_errors": ["This sort of step missed our check against measurements. Against 3 measured activation energies of hydrides' and HCl's sticking on Si(001) and Ge(001), with zero-point terms added and the lowest of our mechanisms for each, r²SCAN+rVV10 was off by 0.33 eV on average (98% of their mean size), and too low in each. On the same structures the error was 0.26 eV (77%) in HSE06-D3(BJ), 0.21 eV (62%) in rev-vdW-DF2, 0.19 eV (57%) in RPBE. An apparent activation energy of sticking is only a rough measure of the saddle's energy from the gas.", "In 94 random steps of this kind, a second search with two to four times the tries found a path more than 0.1 eV lower, or one with no barrier, in 6, where barriers averaged 1.0 eV. Six slower ones hadn't ended, and neither search can find a mechanism that wasn't among its routes.", "On our structures, mostly of non-metals, VASP's single points repeated 133 of r²SCAN+rVV10's barriers to 0.008 eV on average (1% of their mean size), and 159 reaction energies to 0.012 eV (1%). A finer k-mesh moved such values by under 0.01 eV on average (under 1%), and by 0.17 eV at most.", "Energies are electronic ones, extrapolated to no smearing, with no zero-point, thermal or entropy terms and no spin–orbit coupling. They hold for this slab and coverage, and the slab's size wasn't varied for this case."], "doubts": ["Some of these results are doubtful; see the notes after them."], "reacting_bonds": {"site_and_mechanism": "AsH₂ goes to the Si atom and H to the C atom", "bonds_to_form": ["As145–Si11", "H146–C12"], "bonds_to_break": ["As145–H146"]}, "outcome": "One saddle was found on the path.", "values": [{"quantity": "barrier", "definition": "The energy of the saddle less that of the path's start.", "eV": {"r²SCAN+rVV10": 0.62, "HSE06-D3(BJ)": 0.65, "rev-vdW-DF2": 0.55, "RPBE": 0.6}, "agreement": "The slab's 3 methods with dispersion span 0.10 eV, or 16% of r²SCAN+rVV10's value.", "zero_point_term_to_add_eV": {"r²SCAN+rVV10": -0.08}}, {"quantity": "saddle's energy from the gas", "definition": "The energy of the saddle less that of the reactants apart. It's negative where the saddle lies below the gas's level.", "eV": {"r²SCAN+rVV10": -0.11, "HSE06-D3(BJ)": -0.27, "rev-vdW-DF2": -0.01, "RPBE": 0.41}, "agreement": "The slab's 3 methods with dispersion agree on the sign, and span 0.26 eV, or 236% of r²SCAN+rVV10's value. RPBE, without dispersion, has the opposite sign to r²SCAN+rVV10.", "zero_point_term_to_add_eV": {"r²SCAN+rVV10": -0.01}}, {"quantity": "reverse barrier", "definition": "The energy of the saddle less that of the path's end.", "eV": {"r²SCAN+rVV10": 2.48, "HSE06-D3(BJ)": 2.51, "rev-vdW-DF2": 2.39, "RPBE": 2.44}, "agreement": "The slab's 3 methods with dispersion span 0.12 eV, or 5% of r²SCAN+rVV10's value.", "zero_point_term_to_add_eV": {"r²SCAN+rVV10": -0.14}}, {"quantity": "adsorption energy", "definition": "The energy of the path's start less that of the reactants apart. It's negative where the gas binds. In that state Si11–As145 formed already, though none of the step's bonds has parted. Only places near the reacting sites were searched.", "eV": {"r²SCAN+rVV10": -0.73, "HSE06-D3(BJ)": -0.93, "rev-vdW-DF2": -0.55, "RPBE": -0.19}, "agreement": "The slab's 3 methods with dispersion agree on the sign, and span 0.38 eV, or 52% of r²SCAN+rVV10's value. RPBE, without dispersion, has the same sign as r²SCAN+rVV10.", "zero_point_term_to_add_eV": {"r²SCAN+rVV10": 0.07}}, {"quantity": "reaction energy", "definition": "The energy of the path's end less that of the reactants apart. It's negative where the step releases energy. The product is the minimum in which this path ends, and may not be the lowest.", "eV": {"r²SCAN+rVV10": -2.59, "HSE06-D3(BJ)": -2.79, "rev-vdW-DF2": -2.4, "RPBE": -2.02}, "agreement": "The slab's 3 methods with dispersion agree on the sign, and span 0.39 eV, or 15% of r²SCAN+rVV10's value. RPBE, without dispersion, has the same sign as r²SCAN+rVV10.", "zero_point_term_to_add_eV": {"r²SCAN+rVV10": 0.14}}, {"quantity": "reaction energy to the lowest product found", "definition": "The same equation's energy, to the lowest product of a separate search over sites and conformers, which a learned potential proposed and DFT relaxed. No path to that product was calculated. This case's series take this value. Its route or site, before it relaxed: AsH₂ goes to the Si atom and H to the C atom. In it Si11 is bonded to C12, As145, Si23 and Si27; C12 is bonded to H146, Si24, Si28 and Si11; As145 is bonded to H147, H148 and Si11; H146 is bonded to C12.", "eV": {"r²SCAN+rVV10": -2.65, "HSE06-D3(BJ)": -2.83, "rev-vdW-DF2": -2.43, "RPBE": -2.06}, "agreement": "The slab's 3 methods with dispersion agree on the sign, and span 0.40 eV, or 15% of r²SCAN+rVV10's value. RPBE, without dispersion, has the same sign as r²SCAN+rVV10."}], "rate_constants": {"about": "log₁₀ of rates in s⁻¹ over one saddle at one site, by harmonic transition-state theory. Each takes its method's energies, and r²SCAN+rVV10's quantum vibrations of the atoms that the zero-point terms cover, with those under 50 cm⁻¹ raised to that. The spread is that of the methods with dispersion. It isn't the whole error, since tunnelling, other paths, anharmonic motion and the other atoms' entropy are left out. None is given where a barrier is too low for the theory, or from a molecule that the method binds by under 3kT. They haven't been checked against measurements, and aren't rates of growth or etching.", "tables": [{"of": "From the gas over the saddle. It's for a free site and an ideal gas at 1 Torr, and holds while adsorbed molecules mostly desorb again. None is given where they would mostly fill the site.", "rates": [{"celsius": 400, "log10_per_second": {"r²SCAN+rVV10": 3.0, "HSE06-D3(BJ)": 4.3, "rev-vdW-DF2": 2.3, "RPBE": -0.9}, "spread_in_decades": 2.0}, {"celsius": 600, "log10_per_second": {"r²SCAN+rVV10": 3.0, "HSE06-D3(BJ)": 4.0, "rev-vdW-DF2": 2.4, "RPBE": 0.0}, "spread_in_decades": 1.6}, {"celsius": 800, "log10_per_second": {"r²SCAN+rVV10": 3.0, "HSE06-D3(BJ)": 3.8, "rev-vdW-DF2": 2.6, "RPBE": 0.6}, "spread_in_decades": 1.2}, {"celsius": 1000, "log10_per_second": {"r²SCAN+rVV10": 3.1, "HSE06-D3(BJ)": 3.7, "rev-vdW-DF2": 2.7, "RPBE": 1.0}, "spread_in_decades": 1.0}]}, {"of": "From the path's start over the saddle. The molecule can desorb instead, so this doesn't rank gases by how readily they react.", "rates": [{"celsius": 400, "log10_per_second": {"r²SCAN+rVV10": 8.3, "HSE06-D3(BJ)": 8.1, "rev-vdW-DF2": 8.9, "RPBE": null}, "spread_in_decades": 0.8}, {"celsius": 600, "log10_per_second": {"r²SCAN+rVV10": 9.3, "HSE06-D3(BJ)": 9.1, "rev-vdW-DF2": 9.7, "RPBE": null}, "spread_in_decades": 0.6}, {"celsius": 800, "log10_per_second": {"r²SCAN+rVV10": 9.9, "HSE06-D3(BJ)": 9.8, "rev-vdW-DF2": 10.3, "RPBE": null}, "spread_in_decades": 0.5}, {"celsius": 1000, "log10_per_second": {"r²SCAN+rVV10": 10.4, "HSE06-D3(BJ)": 10.2, "rev-vdW-DF2": 10.7, "RPBE": null}, "spread_in_decades": 0.5}]}, {"of": "Backwards from the path's end over the saddle.", "rates": [{"celsius": 400, "log10_per_second": {"r²SCAN+rVV10": -4.5, "HSE06-D3(BJ)": -4.7, "rev-vdW-DF2": -3.8, "RPBE": -4.1}, "spread_in_decades": 0.9}, {"celsius": 600, "log10_per_second": {"r²SCAN+rVV10": -0.4, "HSE06-D3(BJ)": -0.5, "rev-vdW-DF2": 0.2, "RPBE": -0.1}, "spread_in_decades": 0.7}, {"celsius": 800, "log10_per_second": {"r²SCAN+rVV10": 2.2, "HSE06-D3(BJ)": 2.1, "rev-vdW-DF2": 2.7, "RPBE": 2.5}, "spread_in_decades": 0.6}, {"celsius": 1000, "log10_per_second": {"r²SCAN+rVV10": 4.0, "HSE06-D3(BJ)": 3.9, "rev-vdW-DF2": 4.4, "RPBE": 4.2}, "spread_in_decades": 0.5}]}]}, "notes": ["HSE06-D3(BJ)'s values are less sure, since the program warned of the surface before the step, the path's start, the saddle and the path's end (dispersion reference change)."], "states": {"about": "All of these are r²SCAN+rVV10's, unless a key names another method. An atom's number is its place in the cell, and a bonded neighbour is any atom within about 1.3 times the sum of the covalent radii, which at a saddle can be a mere contact. Energies count from the surface before the step, with any arriving gas far away. An imaginary wavenumber is from DFT's curvature along a direction that the optimiser's model gave, so its size is a lower limit. Stiff vibrations are the harmonic ones above 1300 cm⁻¹, of the atoms around the reacting bonds alone. Bader's charges are left out where their basins were doubtful, and on a slab with covalent bonds between like atoms, where their signs can mislead. Löwdin's are on another scale, and are too positive by the electrons that their orbitals miss, as their mean shows. A slab's gap and edges are those of the whole thin slab at its k-points, surface states and underside included, so they aren't the material's own. Those points omit Γ, so they can overstate even the slab's gap, and serve only to compare states. Where a molecule has no bound empty level, its LUMO is a state of its box. The dipole is the whole cell's, and is positive where its positive end is on top.", "in_order": [{"state": "the surface before the step", "is": "a minimum", "bonded_neighbours_Å": {"Si11": "C12 1.80, Si27 2.35, Si23 2.35", "C12": "Si11 1.80, Si24 1.87, Si28 1.87"}, "loewdin_charges_e": {"Si11": 0.49, "C12": -0.85, "mean of all atoms": 0.04}, "gap_eV": {"r²SCAN+rVV10": 0.55, "HSE06-D3(BJ)": 0.94}, "band_edges_from_the_vacuum_eV": {"r²SCAN+rVV10": {"highest_filled": -5.27, "lowest_empty": -4.72}, "HSE06-D3(BJ)": {"highest_filled": -5.44, "lowest_empty": -4.5}}, "dipole_e_Å": -0.26}, {"state": "the arriving gas", "is": "a molecule of AsH₃", "lengths_Å": {"As145–H146": 1.52}, "stiff_vibrations_per_cm": [2189, 2204, 2204], "bonded_neighbours_Å": {"As145": "H148 1.52, H147 1.52, H146 1.52", "H146": "As145 1.52"}, "loewdin_charges_e": {"As145": 0.09, "H146": 0.03, "mean of all atoms": 0.04}, "homo_lumo_gap_eV": {"r²SCAN+rVV10": 6.79, "HSE06-D3(BJ)": 6.85}}, {"state": "the path's start", "is": "a minimum", "energy_eV": -0.73, "lengths_Å": {"As145–Si11": 2.46, "H146–C12": 3.98, "As145–H146": 1.5}, "stiff_vibrations_per_cm": [2239, 2271, 2278], "bonded_neighbours_Å": {"Si11": "C12 1.85, Si23 2.38, Si27 2.38, As145 2.46", "C12": "Si11 1.85, Si28 1.85, Si24 1.85", "As145": "H146 1.50, H148 1.50, H147 1.50, Si11 2.46", "H146": "As145 1.50"}, "loewdin_charges_e": {"Si11": 0.44, "C12": -0.94, "As145": 0.41, "H146": 0.07, "mean of all atoms": 0.04}, "gap_eV": {"r²SCAN+rVV10": 0.53, "HSE06-D3(BJ)": 0.9}, "dipole_e_Å": 0.31}, {"state": "the saddle", "is": "a saddle", "energy_eV": -0.11, "lengths_Å": {"As145–Si11": 2.42, "H146–C12": 1.88, "As145–H146": 1.6}, "angles_deg": {"H146–As145–Si11": 77, "As145–H146–C12": 113}, "imaginary_wavenumber_per_cm": 1022, "stiff_vibrations_per_cm": [1704, 2104, 2245], "bonded_neighbours_Å": {"Si11": "C12 1.92, Si27 2.37, Si23 2.38, As145 2.42", "C12": "Si28 1.87, Si24 1.87, Si11 1.92", "As145": "H148 1.50, H147 1.52, H146 1.60, Si11 2.42", "H146": "As145 1.60"}, "loewdin_charges_e": {"Si11": 0.41, "C12": -0.9, "As145": 0.28, "H146": 0.12, "mean of all atoms": 0.04}, "gap_eV": {"r²SCAN+rVV10": 0.59, "HSE06-D3(BJ)": 0.97}, "dipole_e_Å": 0.14}, {"state": "the path's end", "is": "a minimum", "energy_eV": -2.59, "lengths_Å": {"As145–Si11": 2.38, "H146–C12": 1.1, "As145–H146": 3.16}, "stiff_vibrations_per_cm": [2133, 2169, 3015], "bonded_neighbours_Å": {"Si11": "C12 2.00, As145 2.38, Si27 2.39, Si23 2.39", "C12": "H146 1.10, Si24 1.94, Si28 1.94, Si11 2.00", "As145": "H147 1.52, H148 1.52, Si11 2.38", "H146": "C12 1.10"}, "loewdin_charges_e": {"Si11": 0.38, "C12": -0.8, "As145": 0.01, "H146": 0.22, "mean of all atoms": 0.04}, "gap_eV": {"r²SCAN+rVV10": 0.61, "HSE06-D3(BJ)": 0.99}, "dipole_e_Å": -0.21}]}, "structures": {"about": "Positions in Å of the reacting groups and the atoms that hold them, with the vacuum along +z. The slab is periodic in its plane, so two bonded atoms may be printed a cell apart. The minima and saddles are r²SCAN+rVV10's.", "the path's start": "Si11 8.87 7.69 14.55; C12 10.71 7.69 14.41; Si23 7.87 5.68 13.77; Si24 11.36 6.07 13.79; Si27 7.87 9.70 13.77; Si28 11.36 9.30 13.79; As145 8.40 7.69 16.97; H146 8.92 8.84 17.77; H147 6.95 7.70 17.37; H148 8.90 6.53 17.77", "the saddle": "Si11 8.82 7.70 14.61; C12 10.73 7.69 14.46; Si23 7.87 5.68 13.79; Si24 11.36 6.06 13.77; Si27 7.86 9.70 13.78; Si28 11.35 9.31 13.77; As145 9.31 7.79 16.98; H146 10.74 8.00 16.31; H147 8.63 8.42 18.19; H148 9.39 6.36 17.45", "the path's end": "Si11 8.78 7.69 14.84; C12 10.76 7.69 14.59; Si23 7.87 5.75 13.79; Si24 11.33 6.04 13.73; Si27 7.87 9.63 13.78; Si28 11.32 9.34 13.73; As145 8.45 7.82 17.19; H146 11.18 7.69 15.60; H147 6.94 7.72 17.01; H148 8.58 6.31 17.34"}, "notes_on_the_results": {"doubts": ["The program warned of the lowest product in HSE06-D3(BJ) (dispersion reference change)."]}, "run_times": ["relaxations with the learned potential PET-MAD and D3(BJ) (144 atoms): 65 s on 8 vCPUs (AMD EPYC).", "r²SCAN+rVV10 relaxation in our DFT code, with the learned potential PET-MAD choosing the steps, 11 runs (144 to 148 atoms): 91 to 282 s each on 16 vCPUs (AMD EPYC).", "r²SCAN+rVV10 single point in our DFT code, with a search for lower electronic states, 14 runs (144 to 148 atoms): 156 to 391 s each on 16 vCPUs (AMD EPYC, AMD EPYC 9755, Intel Xeon).", "search for the step's paths with the learned potential PET-MAD and D3(BJ), 3 runs (148 to 162 atoms): 1,801 to 4,578 s each on 16 vCPUs (AMD EPYC, Intel Xeon).", "r²SCAN+rVV10 relaxation of a molecule in our DFT code, with the learned potential PET-MAD choosing the steps (4 atoms): 14 s on 8 vCPUs (AMD EPYC).", "r²SCAN+rVV10 single point of a molecule in our DFT code, with a search for lower electronic states (4 atoms): 15 s on 8 vCPUs (AMD EPYC).", "r²SCAN+rVV10 search for saddles and their ends in our DFT code, with the learned potential PET-MAD choosing the steps (148 atoms): 1,207 s on 16 vCPUs (AMD EPYC).", "search for the lowest product with the learned potential PET-MAD and D3(BJ) (148 atoms): 256 s on 16 vCPUs (Intel Xeon).", "rev-vdW-DF2 single point in our DFT code, with a search for lower electronic states, 2 runs (144 to 148 atoms): 104 to 162 s each on 16 vCPUs (AMD EPYC, AMD EPYC 9755).", "RPBE single point in our DFT code, with a search for lower electronic states, 2 runs (144 to 148 atoms): 73 to 79 s each on 16 vCPUs (AMD EPYC).", "HSE06-D3(BJ) single point in our DFT code, with a search for lower electronic states (148 atoms): 29 s on one H100.", "rev-vdW-DF2 single point of a molecule in our DFT code, with a search for lower electronic states (4 atoms): 11 s on 8 vCPUs (AMD EPYC).", "RPBE single point of a molecule in our DFT code, with a search for lower electronic states (4 atoms): 7 s on 8 vCPUs (AMD EPYC).", "HSE06-D3(BJ) single point of a molecule in our DFT code, with a search for lower electronic states (4 atoms): 12 s on 8 vCPUs (AMD EPYC).", "HSE06-D3(BJ) single point in our DFT code, with a search for lower electronic states (144 atoms): 20 s on one H200.", "rev-vdW-DF2 single points on 3 structures in our DFT code, with a search for lower electronic states (148 atoms): 293 s on 16 vCPUs (AMD EPYC).", "RPBE single points on 3 structures in our DFT code, with a search for lower electronic states (148 atoms): 242 s on 16 vCPUs (AMD EPYC).", "HSE06-D3(BJ) single points on 3 structures in our DFT code, with a search for lower electronic states (148 atoms): 64 s on one H200.", "r²SCAN+rVV10 force constants by finite differences in our DFT code, 4 runs (144 to 148 atoms): 533 to 1,274 s each on 16 vCPUs (AMD EPYC).", "r²SCAN+rVV10 force constants by finite differences in our DFT code (4 atoms): 38 s on 8 vCPUs (AMD EPYC)."]}